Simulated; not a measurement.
{"formula": "C16H18", "space_group": "C2/c", "property": "orbital make-up of the electronic states", "method": {"name": "r²SCAN+rVV10, with Löwdin's projections of the states", "program": "our DFT code", "known_error": "In our tests on 61 crystals, our DFT code and VASP agreed within 0.05 eV on a centre and 1 point on a share nine times in ten, but another choice of orbitals often changes a share by 10 to 60% of itself, and typically moves a centre by 0.1 eV, or by 0.3 for an early metal's d and 0.7 for a metal's p."}, "notes": ["Our DFT code projects the states on free atoms' orbitals, made orthogonal by Löwdin's method, and our own script averages over energy, so counts and shares are approximate.", "A shell's centre is the mean energy of the middle 80% of its filled states, over all its element's atoms, and its marks are the means around their 10% and 90% points. Its count includes its share of the bonds, so a formally empty shell has one too.", "Energies are from the valence-band top, and states are counted down to −12 eV, or −17 for C 2p. A shell may have gaps between its marks, so its centre is a mean and needn't be a level. Weight in a distant band can pull a mark far out, and the centre too.", "The shares of the highest filled and the lowest empty state are means over any states that are degenerate with them. Those within 0.3 eV can differ, since a flatter band nearby can outweigh that state.", "The rest of the states lies in shells that aren't named, such as most elements' outer s, or in no orbital, as between the atoms.", "The remaining notes are on the crystal's structure and ground state.", "In a crystal of molecules, the gap in r²SCAN+rVV10 was typically 35 to 45% narrower than by G₀W₀ in our tests."], "structure": {"cell": {"a": 10.279, "b": 5.471, "c": 19.202, "beta": 91.58}, "sites": [["C", "8f", 0.111, 0.249, 0.4998], ["C", "8f", 0.1351, 0.0181, 0.8859], ["C", "8f", 0.1447, 0.4837, 0.1138], ["C", "8f", 0.1663, 0.1435, 0.3217], ["C", "8f", 0.1796, 0.1233, 0.4497], ["C", "8f", 0.1838, 0.3757, 0.5501], ["C", "8f", 0.1826, 0.3554, 0.6781], ["C", "8f", 0.2455, 0.2089, 0.8819], ["H", "8f", 0.0054, 0.2483, 0.4997], ["H", "8f", 0.0356, 0.0861, 0.8862], ["H", "8f", 0.0448, 0.4174, 0.1132], ["H", "8f", 0.1253, 0.0609, 0.2741], ["H", "8f", 0.1253, 0.3266, 0.3262], ["H", "8f", 0.1421, 0.1717, 0.6735], ["H", "8f", 0.1457, 0.4381, 0.7254], ["H", "8f", 0.2435, 0.3087, 0.8326], ["H", "8f", 0.2478, 0.337, 0.9256]], "relaxed_in": "r²SCAN+rVV10", "starting_structure": "a measured one from the Crystallography Open Database"}, "values": {"filled_shells": {"C 2p": {"electrons_per_atom": 3.1, "centre_eV": -4.74, "lower_mark_eV": -10.6, "upper_mark_eV": -1.5}, "H 1s": {"electrons_per_atom": 0.7, "centre_eV": -5.07, "lower_mark_eV": -9.2, "upper_mark_eV": -2.4}}, "shares_within_0.3_eV_of_the_valence_band_top_percent": {"C 2p": 93, "H 1s": 4, "the rest": 3}, "shares_within_0.3_eV_of_the_conduction_band_bottom_percent": {"C 2p": 84, "H 1s": 6, "the rest": 11}, "shares_of_the_highest_filled_state_percent": {"C 2p": 94, "H 1s": 3, "the rest": 3}, "shares_of_the_lowest_empty_state_percent": {"C 2p": 83, "H 1s": 7, "the rest": 10}}, "ground_state": {"method": "r²SCAN+rVV10", "program": "our DFT code", "energy_above_hull_meV_per_atom": 120, "magnetic_order": "none"}, "notes_on_the_results": {"notes": ["The remaining notes are on the crystal's structure and ground state.", "Its volume ends 5% smaller than in the measured structure from which it began. The calculation leaves out thermal and zero-point expansion."]}, "run_times": {"this_property": ["Our DFT code, r²SCAN+rVV10 single point with density of states (68 atoms, 75 k-points, 432-point k-mesh for the density of states): 97 s on 16 vCPUs (Intel Xeon)."]}}